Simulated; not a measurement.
{"formula": "Y2MgRu5B2", "space_group": "P4/mbm", "property": "optical response and colour of a metal", "method": {"name": "r²SCAN", "program": "dft", "known_error": "In our tests on 21 metals, its reflectance near 633 nm missed the measured one by 4 percentage points in the median, but by 19 to 28 in copper, TiN and AuAl₂, and in an earlier test by 38 in VN."}, "notes": ["The spectrum is that of independent particles, without local fields or spin–orbit coupling. The free electrons' damping isn't calculated, but taken as 0.1 eV. The transitions between bands are smeared by 0.1 eV, and their lifetimes, which would smooth peaks and dips, are left out.", "A reflectance is a flat surface's at normal incidence, and the colour is that of its mirror reflection in daylight. They and ε are means over polarisations. The film is free-standing and has that mean ε, and the sunlight is AM1.5G. The sphere is far smaller than the wavelength, and a value for a range is a mean over photon energy. The dip is the lowest clear local minimum from 390 to 750 nm, and its place is only rough.", "The lowest plasmon is taken as the first energy at which ε₁ rises through zero with an ε₂ under 2, or under 5 if that zero is sharp. The strongest peak of energy loss can lie far higher. Over 8 eV ε₁ often grazes zero, so the plasmon can be many eV wide, and another zero could have counted. Its energy hasn't been tested against measurement."], "values": {"unscreened_plasma_energy_of_free_electrons_eV": 4.01, "least_unscreened_plasma_energy_over_polarisations_eV": 2.54, "polarisation_of_plasmon_and_onset": "along c", "lowest_plasmon_eV": 13.26, "interband_onset_eV": null, "reflectance_percent": {"450 nm": 40, "550 nm": 48, "633 nm": 61, "650 nm": 62}, "permittivity_at_633_nm": {"ε1": -7.3, "ε2": 14}, "dip_in_reflectance": {"wavelength_nm": 480, "reflectance_percent": 38}, "interband_ε2": {"0.5 eV": 87, "0.75 eV": 68, "1 eV": 42, "1.25 eV": 24, "1.5 eV": 21, "2 eV": 13, "3 eV": 13, "5 eV": 9.2}, "plasmonic_quality_−ε1/ε2_at_633_nm": 0.52, "colour_CIELAB": {"L*": 76, "a*": 9, "b*": 11, "C*": 15}, "sunlight_absorbed_by_an_opaque_piece_percent": 38, "daylight_through_a_10_nm_film_percent": 38, "width_of_hyperbolic_range_eV": 0.0, "absorption_of_a_small_sphere_in_water_um2_per_um3": {"400 to 700 nm": 19, "700 to 1350 nm": 5.2}, "mean_interband_ε2_from_800_to_2500_nm": 45}, "structure": {"cell": {"a": 9.625, "c": 3.126}, "sites": [["Y", "4g", 0.1757, 0.6757, 0], ["Mg", "2a", 0, 0, 0], ["Ru", "2c", 0, 0.5, 0.5], ["Ru", "8j", 0.0705, 0.2236, 0.5], ["B", "4g", 0.3764, 0.8764, 0]], "relaxed_in": "r²SCAN", "starting_structure": "a calculated one from the Alexandria database"}, "ground_state": {"method": "r²SCAN", "program": "dft", "energy_above_hull_meV_per_atom": 94, "magnetic_order": "none"}, "notes_on_the_results": {"notes": ["The free electrons' plasma energy is 4.01 eV (2.5 across c and 5.9 along c). The plasmon is given for light polarised along c, where the crystal conducts best. That polarisation's ε₁ first rises through zero at 2.39 eV, but with an ε₂ of 13 that is too damped to count as a plasmon. The lowest zero that is sharp, or has little loss, is the plasmon at 13.26 eV.", "Up to 8 eV, the mean ε₂ of the transitions between bands has a local peak of 14 at 3.2 eV. For light polarised along c, the ε₂ of the transitions between bands is already over 1 at 0.3 eV, the lowest energy that is looked at, so no onset is given. A clear window, in which it stays under 1 just above the plasmon, is looked for only where the plasmon lies under 5 eV.", "At 633 nm, by axis, ε is −10 + 13i across c and −1.8 + 15i along c. Depending on the polarisation, it reflects 66% across c and 52% along c, a contrast of 14 points.", "Between 0.5 and 5 eV, a small sphere of it in water absorbs with its most prominent peak at 2.27 eV, where its cross-section for each volume is 26 μm² per μm³ and ε is −2.3 + 7.8i for the polarisation that absorbs most. By 5 eV that cross-section has risen further, to 55. The sphere's plasmon needs ε₁ near −3.5 and a small ε₂.", "From 3.92 eV to 4.84 eV, ε₁ is negative for one polarisation and positive for another, and that is the widest of several such stretches. But to count as hyperbolic it has to be larger in size than ε₂ in both, and no such range is 0.05 eV wide. Within that stretch it comes nearest at 4.48 eV, where ε is 2.1 + 9.9i across c and −2.4 + 10i along c."]}, "run_times": {"this_property": ["r²SCAN single point with independent-particle optics (20 atoms, 224 k-points, 112-point k-mesh for the optics, 280 bands, k·p interpolation between the k-points): 6.2 min on 4 vCPUs (Intel Xeon)."]}}